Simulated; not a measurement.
{"formula": "Y3Pd2", "space_group": "P4/mbm", "property": "relaxed structure and formation energy", "method": {"name": "r²SCAN", "program": "dft", "known_error": "On alloys and other crystals with few anions or none in our tests, it missed measured formation enthalpies by 0.05 eV per atom and volumes by 1.5% on average. Its competing phases and elements may have used any of our builds. Put on one zero, their energies agreed within 0.13 meV per atom in nine of ten, but about one magnetic run in fifty ended in another state."}, "notes": ["A learned potential took the relaxation's first steps, and DFT finished it. No distortion of lower symmetry was looked for, except any that an order of spins or orbitals brings, so the crystal may be unstable against one.", "The hull is built from a list of measured and predicted phases of these elements, in the same method. Most of those were relaxed by a learned potential and then loosely by DFT, which in a few left the potential's cell as it was.", "In our tests the cohesive energies of 22 transition metals missed by 0.4 eV per atom on average, and a compound carries its elements' errors in proportion.", "The states at the Fermi level are averaged over about 0.1 eV.", "A label such as Y1 counts that element's sites, in the structure's order.", "The formation energy is relative to hcp Y (ferromagnetic in r²SCAN, unlike the real metal; the moments lower that metal by about 40 meV per Y atom) and fcc Pd (ferromagnetic in r²SCAN, unlike the real metal; the moments lower that metal by about 10 meV per Pd atom)."], "structure": {"cell": {"a": 7.746, "c": 4.017}, "sites": [["Y", "2a", 0, 0, 0], ["Y", "4h", 0.1631, 0.6631, 0.5], ["Pd", "4g", 0.3669, 0.8669, 0]], "relaxed_in": "r²SCAN", "before_relaxation": {"source": "a calculated one from the Open Quantum Materials Database", "space_group": "P4/mbm", "cell": {"a": 7.825, "c": 3.933}, "sites": [["Y", "2a", 0, 0, 0], ["Y", "4h", 0.164, 0.664, 0.5], ["Pd", "4g", 0.3677, 0.8677, 0]]}}, "values": {"formation_energy_eV_per_atom": -0.722, "energy_above_hull_meV_per_atom": 23, "cohesive_energy_eV_per_atom": 4.83, "band_gap_eV": 0.0, "states_at_fermi_level_per_eV_per_atom": 0.68, "unenhanced_sommerfeld_coefficient_mJ_per_K2_per_mol_of_atoms": 1.6, "density_g_per_cm3": 6.61, "volume_Å3_per_atom": 24.1, "magnetic_order": "none", "dimensions_of_bonding": 3, "is_polar": false, "nearest_neighbours_Å": {"Pd–Pd": 2.92, "Y–Pd": 3.0}, "neighbours": {"Y1": "4 Pd at 3.02 Å and 8 Y at 3.53 Å", "Y2": "6 Pd (2 at 3.00 and 4 at 3.06 Å) and 5 Y (4 at 3.53 and 1 at 3.57 Å)", "Pd": "1 Pd at 2.92 Å and 8 Y (2 at 3.00, 2 at 3.02 and 4 at 3.06 Å)"}, "lowest_mixture_of_other_formulas": [{"formula": "YPd", "space_group": "Cmcm", "share_of_atoms": 0.6, "formation_energy_eV_per_atom": -0.921, "structure_is_from": "the Materials Project"}, {"formula": "Y3Pd", "space_group": "Pnma", "share_of_atoms": 0.4, "formation_energy_eV_per_atom": -0.481, "structure_is_from": "the Materials Project"}], "energy_above_that_mixture_meV_per_atom": 23}, "notes_on_the_results": {"notes": ["Another structure of this formula, one from the Materials Project in space group R-3, lies 10 meV per atom below the crystal. That structure has a formation energy of −0.732 eV per atom and 24.5 Å³ per atom, and is listed with 15 atoms in its primitive cell. On its own mesh of k-points, that structure's gap is zero in r²SCAN. The Materials Project or the COD lists a sample in that space group.", "The relaxed crystal is itself among the listed phases, one built by analogy with a form of Dy₃Pd₂.", "No lower state came from starting with parallel or opposed spins."]}, "run_times": {"relaxation_and_ground_state": ["The learned potential PET-MAD, first guess at the structure, which DFT may not use (10 atoms): 11 s on 4 vCPUs (Intel Xeon).", "r²SCAN single point, 8 runs (10 atoms): from 10 s (160 k-points, light settings) to 20 s (384 k-points) on 4 vCPUs (AMD EPYC), summing to 2.0 min.", "r²SCAN single point, 4 runs (spin-polarised, light settings): from 12 s (10 atoms, 160 k-points) to 27 s (20 atoms, 96 k-points) on 16 vCPUs (AMD EPYC), summing to 83 s.", "r²SCAN relaxation (10 atoms, 160 k-points, 5 steps): 9 s on 16 vCPUs (AMD EPYC).", "r²SCAN single point with band energies (10 atoms, 180 k-points, bands at 109 k-points): 9 s on 16 vCPUs (AMD EPYC).", "Together these used 36 vCPU-minutes."]}}